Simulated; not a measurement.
{"formula": "Mo2O4(P2O7)", "space_group": "Pnma", "property": "spin–orbit splittings at the band edges", "method": {"name": "r²SCAN with spin–orbit coupling", "program": "dft", "known_error": "In our tests on 11 semiconductors with no atom heavier than tellurium, r²SCAN's split-off energies were typically 5% under the measured ones (in Carrier and Wei, arXiv:cond-mat/0403409), while its gaps are usually too narrow, and its spin splittings have had only one test against measurement (Sakano et al., arXiv:1205.3005)."}, "notes": ["The bands, and so the gap, were made self-consistent with spin–orbit coupling, with no atom moved.", "The crystal has an inversion, which with time reversal keeps every level twofold, so no band's spins are split.", "Coordinates of k are in the reciprocal axes of the conventional cell.", "The remaining notes are on the crystal's structure and ground state.", "A real form can lie above another if it is made at high pressure or temperature. DFT can also misrank two forms, as r²SCAN puts rutile above anatase, and hcp Co above bcc.", "In a wide-gap oxide of Ti, V, Nb, Ta, Mo or W, the gap in r²SCAN is typically 0 to 15% below the measured edge of absorption, by our tests."], "values": {"r²SCAN_gap_without_the_coupling_eV": 3.1, "r²SCAN_gap_with_the_coupling_eV": 3.1, "valence_top_at": "Γ", "conduction_bottom_at": "zone-boundary point k = (0, 0.5, 0.5)", "valence_spin_splitting_meV": 0, "valence_spin_splitting_coefficient_α_eV_Å": 0, "conduction_spin_splitting_meV": 0, "conduction_spin_splitting_coefficient_α_eV_Å": 0}, "structure": {"cell": {"a": 12.681, "b": 6.315, "c": 10.621}, "sites": [["Mo", "4c", -0.0005, 0.25, 0.2231], ["Mo", "4c", 0.2498, 0.25, 0.4778], ["P", "4c", 0.0306, 0.25, 0.6883], ["P", "4c", 0.3436, 0.25, 0.9861], ["O", "4c", 0.046, 0.25, 0.0758], ["O", "4c", 0.107, 0.25, 0.5806], ["O", "4c", 0.112, 0.25, 0.3145], ["O", "4c", 0.3299, 0.25, 0.6019], ["O", "4c", 0.3363, 0.25, 0.3516], ["O", "4c", 0.4101, 0.25, 0.1006], ["O", "4c", 0.414, 0.25, 0.8633], ["O", "8d", 0.037, 0.0547, 0.7719], ["O", "8d", 0.2265, 0.5558, 0.4703]], "relaxed_in": "r²SCAN", "starting_structure": "a measured one from the Crystallography Open Database"}, "ground_state": {"method": "r²SCAN", "program": "dft", "energy_above_hull_meV_per_atom": 17, "magnetic_order": "none"}, "notes_on_the_results": {"notes": ["Without the coupling, neither edge is a threefold level that lies clear of the other bands, so no split-off energy is given.", "The remaining notes are on the crystal's structure and ground state.", "The crystal lies 17 meV per atom above another structure of this formula, one built by analogy with a form of W₂P₂O₁₁, in space group Pnma too but with its atoms arranged differently."]}, "run_times": {"this_property": ["r²SCAN+SOC single point with band energies (60 atoms, 12 k-points, with a search for the band edges over many further k-points): 54 s on 16 vCPUs (AMD EPYC)."]}}